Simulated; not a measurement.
{"material": "amorphous As₂₈Ga₁₂Ge₁₁Se₄₉", "nominal_atomic_percent": {"As": 28.0, "Ga": 12.0, "Ge": 11.0, "Se": 49.0}, "how_its_cells_were_made": "A learned potential (a NEP) cooled 6 melts of about 100 atoms (starting temperature 1200 K) at 0.7 K/ps, under 0.3 GPa, and another, PET-MAD, annealed them. VASP, in r²SCAN+rVV10 without spin, then relaxed each glass's atoms and volume at 0 K. The melts were cooled under a load, which was chosen to bring six trial glasses near their measured densities. So fast a quench leaves more disorder than a real glass has, and the composition may really crystallise or unmix.", "cell": "Number 2 of 6. One cell's values scatter about the glass's.", "atoms_in_the_cell": {"As": 28, "Ga": 12, "Ge": 11, "Se": 49}, "structure": {"method": "A learned potential's quench, last relaxed in r²SCAN+rVV10 by our DFT code.", "cubic_cell_side_angstrom": 13.933, "positions_angstrom": {"As": [[9.5, 12.86, 12.12], [9.27, 9.21, 2.92], [11.68, 13.25, 9.55], [7.62, 1.01, 0.84], [8.89, 3.38, 11.13], [6.41, 6.03, 7.1], [12.63, 10.2, 8.24], [3.89, 4.48, 5.68], [5.08, 2.89, 12.34], [6.97, 6.74, 11.88], [2.23, 1.88, 12.0], [0.48, 0.2, 11.7], [8.37, 6.11, 13.86], [13.62, 0.79, 9.46], [1.26, 11.9, 12.89], [10.65, 8.69, 8.57], [5.78, 10.5, 4.05], [5.03, 0.51, 8.03], [1.87, 2.21, 0.53], [2.69, 2.21, 5.73], [12.47, 8.85, 4.92], [11.93, 12.35, 7.26], [6.87, 2.17, 8.55], [9.06, 3.73, 13.56], [9.11, 9.38, 0.41], [4.74, 8.26, 4.61], [11.39, 4.31, 12.78], [12.95, 11.31, 10.42]], "Ga": [[11.98, 4.61, 9.16], [12.56, 4.59, 5.83], [4.99, 7.39, 13.17], [3.6, 12.52, 5.47], [8.09, 11.77, 10.46], [3.74, 13.87, 11.58], [1.62, 13.61, 8.43], [9.55, 11.85, 6.94], [12.85, 7.86, 13.27], [3.61, 8.02, 9.73], [0.13, 2.62, 3.84], [4.94, 10.55, 12.73]], "Ge": [[6.69, 4.44, 11.27], [10.24, 11.45, 3.45], [9.4, 3.83, 6.82], [4.51, 9.16, 6.92], [13.78, 0.76, 0.92], [6.13, 3.62, 2.74], [1.5, 6.35, 4.49], [0.9, 5.97, 11.17], [10.95, 10.9, 11.74], [8.79, 11.85, 0.28], [1.58, 5.95, 13.56]], "Se": [[12.48, 11.18, 4.31], [0.88, 7.93, 0.71], [13.3, 7.78, 10.91], [9.29, 9.44, 6.81], [12.34, 1.56, 2.61], [2.26, 1.55, 3.44], [5.43, 2.11, 0.73], [6.71, 12.68, 1.11], [2.81, 12.31, 10.03], [5.84, 9.26, 0.62], [5.61, 11.29, 6.44], [5.95, 0.84, 11.37], [2.13, 5.75, 6.72], [13.57, 5.12, 3.65], [8.16, 13.06, 8.47], [11.64, 6.07, 0.41], [5.47, 4.02, 9.24], [10.27, 5.43, 10.84], [3.33, 8.8, 11.99], [2.98, 1.82, 8.37], [6.95, 5.76, 1.82], [7.84, 1.84, 3.06], [8.74, 5.95, 7.77], [6.88, 7.27, 5.08], [3.83, 5.5, 0.19], [0.0, 2.54, 6.25], [0.35, 12.37, 1.15], [3.55, 12.47, 13.6], [11.26, 7.88, 3.03], [5.91, 8.07, 8.59], [10.48, 12.9, 1.59], [4.86, 0.75, 5.58], [11.57, 9.91, 13.89], [3.75, 11.53, 3.32], [12.59, 6.23, 7.51], [13.81, 3.92, 10.55], [9.38, 9.51, 10.57], [10.49, 4.03, 4.77], [2.49, 9.33, 8.06], [0.35, 4.05, 0.51], [2.9, 5.77, 9.92], [3.45, 5.28, 3.48], [8.76, 12.64, 4.81], [7.41, 2.7, 6.26], [0.94, 8.65, 4.26], [10.8, 2.67, 8.32], [1.43, 12.56, 6.32], [12.47, 0.85, 12.87], [5.87, 11.04, 10.62]]}}, "density": {"method": "The volume that VASP's r²SCAN+rVV10 gave after the learned potential's quench.", "known_error": "It was about 4% under the measured density in 32 chalcogenide glasses and films.", "g_per_cm3": 4.67}, "thermal_conductivity": {"method": "Calculated by the harmonic theory of Allen and Feldman, in r²SCAN+rVV10 without spin, by our plane-wave PAW DFT code. That relaxed the cell's atoms again at its volume, to 0.003 eV/Å, and found its force constants by perturbation theory, at 420 eV and Γ. They were interpolated to 4×4×4 wavevectors. The long-ranged forces of the Born charges are left out in this cell, where the filled and empty levels at that k-point, which may be a defect's, lie within 0.5 eV, and the levels there are smeared by 0.05 eV. A mode's diffusivity sums its couplings to the others by the heat flux, and we gave that sum's delta function a Gaussian's standard deviation of 0.44 meV, which is four spacings of the lower half of the modes. The modes have Bose–Einstein statistics, and the structure is frozen at every temperature. Anharmonicity, the long free paths of sound waves, any electrons' heat and a film's interfaces are left out.", "known_error": "It usually reads low, and it failed its check on changes. For about 35 chalcogenide glasses and films at room temperature, it gave a median of about 0.75 of the measured value, and 0.6 to 1.15 for eight in ten. Most bulk selenides read about 0.7, as did Ge₂Sb₂Te₅, the best-measured film, while one laboratory's films and two Te-rich glasses mostly read high. It followed the changes among bulk Ge–Ga–Se glasses, but among like tellurides it did worse than assuming none. Other temperatures are unchecked, and many such glasses soften or crystallise below 600 K.", "at_300_k_w_per_m_k": 0.167, "along_x_y_and_z_at_300_k_w_per_m_k": [0.173, 0.154, 0.172], "by_temperature_w_per_m_k": {"100 K": 0.147, "150 K": 0.158, "200 K": 0.163, "250 K": 0.165, "300 K": 0.167, "400 K": 0.168, "500 K": 0.169, "600 K": 0.169}}, "run_times": ["r²SCAN+rVV10 relaxation, perturbation theory and Allen–Feldman sums in our DFT code (100 atoms): 4,156 s on 16 vCPUs (AMD EPYC)."]}